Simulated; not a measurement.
{"formula": "HoAs", "space_group": "Fm-3m", "property": "Seebeck coefficient against doping and temperature", "of": {"carriers": "holes"}, "method": {"name": "Boltzmann equation at a constant relaxation time, on HSE06's bands without spin–orbit coupling, as our own script fitted them to its levels and r²SCAN's", "program": "Our DFT code and BoltzTraP2 26.3.1", "known_error": "In our tests on five undoped semimetals at 300 K, it had the wrong sign in two, and missed the measured coefficients by 8 to 79 μV/K, while it gave another, Fe₂VAl, a false gap of about 1 eV. In later tests with our DFT code on ScAs and WSi₂, whose bands overlap by over 1 eV, it had the right signs, and missed their small coefficients by up to 7 μV/K. Our only test on a doped crystal whose bands overlap by over 0.1 eV in r²SCAN was Cu₃SbSe₄, which is really a semiconductor, and there it missed measured coefficients by up to 370 μV/K. Those tests were with spin–orbit coupling."}, "notes": ["Each mass is that of one parabolic band with as many holes and the same conductivity or Seebeck coefficient. Those are of the holes alone, and count the undoped crystal's own among them.", "While one sign of carrier conducts, the coefficient depends on how the relaxation time changes with energy, and not on its length. The second set of values has scattering in proportion to the density of states, which in doped crystals missed measurements by more, nearly always falling short, and sometimes had the wrong sign. Among undoped semimetals it had the measured sign in CoSi, NbP, NbAs, TaAs and ScAs, but on r²SCAN's bands not in Fe₂VAl.", "Doping only moves the Fermi level in the static crystal's bands, which is crude at 10²¹ per cm³. Phonon drag and polarons are left out, and whether the crystal can be so doped or so heated isn't calculated.", "The remaining notes are on the crystal's structure and ground state.", "Ho is calculated as trivalent, with its 4f electrons held in the core, so their moment and levels are left out. Its PAW file is pslibrary's, regenerated with an added f projector that was set by agreement with VASP."], "caution": "Some of these results are doubtful; see the notes after them.", "structure": {"cell": {"a": 5.774}, "sites": [["Ho", "4a", 0, 0, 0], ["As", "4b", 0.5, 0.5, 0.5]], "relaxed_in": "r²SCAN", "starting_structure": "a measured one from the Crystallography Open Database"}, "values": {"net_doping_per_cm3": [1e+18, 1e+19, 1e+20, 1e+21], "seebeck_coefficient_microvolt_per_K": {"300 K": [-6, -6, -5, 14], "600 K": [-10, -10, -8, 25], "900 K": [-14, -13, -9, 32]}, "seebeck_coefficient_with_scattering_by_density_of_states_microvolt_per_K": {"300 K": [-4, -4, -4, 6], "600 K": [-7, -7, -6, 8], "900 K": [-9, -9, -7, 8]}, "conductivity_over_relaxation_time_1e18_per_ohm_m_s": {"300 K": [78, 78, 77, 92], "600 K": [80, 80, 78, 94], "900 K": [82, 82, 81, 96]}, "undoped_seebeck_coefficient_microvolt_per_K": {"300 K": -6, "600 K": -10, "900 K": -14}, "undoped_seebeck_coefficient_with_scattering_by_density_of_states_microvolt_per_K": {"300 K": -4, "600 K": -7, "900 K": -9}, "undoped_conductivity_over_relaxation_time_1e18_per_ohm_m_s": {"300 K": 79, "600 K": 80, "900 K": 82}, "undoped_carriers_of_each_sign_per_cm3": {"300 K": 2.8e+20, "600 K": 2.9e+20, "900 K": 3.1e+20}, "fermi_level_below_the_valence_band_top_eV": {"300 K": [0.38, 0.38, 0.42, 0.73], "600 K": [0.38, 0.38, 0.42, 0.72], "900 K": [0.38, 0.39, 0.42, 0.72]}, "conductivity_mass_in_electron_masses": {"300 K": [0.22, 0.22, 0.23, 0.31], "600 K": [0.23, 0.23, 0.24, 0.31], "900 K": [0.24, 0.24, 0.25, 0.32]}, "seebeck_mass_in_electron_masses": {"300 K": [0.38, 0.38, 0.39, 0.52], "600 K": [0.4, 0.4, 0.41, 0.53], "900 K": [0.42, 0.42, 0.43, 0.53]}, "highest_power_factor_over_relaxation_time_1e10_W_per_m_K2_s": {"300 K": 1.8, "600 K": 5.6, "900 K": 10}, "doping_at_that_power_factor_per_cm3": {"300 K": 1e+21, "600 K": 1e+21, "900 K": 1e+21}, "seebeck_coefficient_at_that_power_factor_microvolt_per_K": {"300 K": 14, "600 K": 25, "900 K": 32}, "overlap_of_these_bands_eV": 0.7}, "ground_state": {"method": "r²SCAN", "program": "our DFT code", "energy_above_hull_meV_per_atom": 0, "magnetic_order_without_4f_moments": "none"}, "notes_on_the_results": {"notes": ["The bands are r²SCAN's, corrected by a fit to HSE06's own levels at 58 k-points. Near the edges the fit misses a point that is left out of it by about 1 meV, on average.", "The bands have an overlap of 0.70 eV, against an overlap of 0.73 eV in r²SCAN. A narrow gap or an overlap can change much with the method, and these results with it. The 4f electrons of Ho are held in the core. That leaves out their moments, which would scatter the carriers, and their levels, which may lie in the gap and trap them.", "Within 0.3 eV of their top, the valence bands have maxima at Γ (one valley, shared by 3 bands).", "These bands leave out spin–orbit coupling, which our DFT code can't give with the PAW files that we made to hold 4f in the core. It would change the coefficient wherever it splits or moves a band's edge, and may well split the holes', which several bands share. In VASP's r²SCAN, the bands have an overlap of 0.86 eV with it, and an overlap of 0.71 eV without.", "BoltzTraP2 interpolated the bands from 465 k-points that symmetry leaves distinct, and misses further points in and around the overlap by about 3 meV.", "If the real crystal has a gap, even HSE06 may leave it too narrow or closed, since the structure was relaxed without one, which can move the bonds that set it.", "The undoped crystal's own electrons and holes change the coefficient by 10 μV/K or more up to 10²⁰ per cm³ at 300 K, up to 10²⁰ at 600 K and up to 10²¹ at 900 K, and the second set's often at heavier doping and lower temperature too. Those values, of which some even have their sign reversed, hang on the overlap, and on giving electrons and holes the same relaxation time.", "The undoped values hang on the overlap, and the coefficient above all on the assumption that electrons and holes have the same relaxation time.", "The highest power factor is sought among the dopings of 10¹⁷ to 10²¹ per cm³ that give the coefficient the carriers' own sign, and leave the Fermi level within 0.5 eV of the overlap. At 300, 600 and 900 K it is still rising at one of those limits. At 300, 600 and 900 K its coefficient is under 100 μV/K in size, so the carriers' own conduction of heat would leave a poor thermoelectric."]}, "run_times": {"this_property": ["Our DFT code, r²SCAN single point with band energies, 6 runs (2 atoms, 1,024 k-points): from 5 s (bands at 35 k-points) to 8 s (bands at 170 k-points) on 4 vCPUs, summing to 37 s.", "Gaussian-process model of a hybrid's correction to the bands, 3 runs: 2 to 3 s each on 4 vCPUs (AMD EPYC), summing to 7 s.", "Our DFT code, HSE06 single point with band energies, 2 runs (2 atoms, 5×5×5 k-mesh, light settings): 46 s (bands at 20 k-points) and 54 s (bands at 28 k-points) on 16 vCPUs (AMD EPYC).", "BoltzTraP2, band interpolation and Boltzmann transport (2 atoms, 4 bands, 465 irreducible k-points): 26 s on 4 vCPUs (AMD EPYC).", "BoltzTraP2, band interpolation and search for valleys (2 atoms, 4 bands, 465 irreducible k-points): 30 s on 4 vCPUs (AMD EPYC).", "Together these used 33 vCPU-minutes."]}}